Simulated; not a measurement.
{"material": "amorphous Ti₀.₈B₀.₂O₁.₆₃N₀.₁₈ on monolayer WS₂", "family": "amorphous insulators on monolayer channels", "design": {"channel": "WS2", "host": "Ti", "guest": "B", "share": 0.2, "nitrogen": 0.1}, "what": "one periodic stack of amorphous Ti₀.₈B₀.₂O₁.₆₃N₀.₁₈ and monolayer WS₂, with two interfaces", "formula": "Ti36W12B9H8N9O76S24", "method": "A stack is periodic, with one perfect trigonal prismatic sheet of 12 formula units between the two faces of a film of the insulator. The film was melted and quenched alone by the learned potential PET-MAD, with every mass set to 25 u, and four hydrogens on each face, which extra anions balance (two H₂O in an oxide). Restraints kept it within 21 Å, the anions apart, and each hydrogen on an anion near its face. That potential, with D3's dispersion, laid the sheet on the film and set the stack's height. Then r²SCAN+rVV10 relaxed its atoms for up to about eight steps at Γ, and r²SCAN at one other k-point lined up the sheet and the film's middle by the potentials at their atoms. The insulator's edges are medians over 6 cells of the glass alone, which PET-MAD quenched and r²SCAN relaxed. They are from PBE0 with 1/ε∞ of exact exchange, in one snapshot of PET-MAD's zero-point and 300 K vibrations. The sheet is cut from the 2H crystal, as r²SCAN+rVV10 relaxes that. Its edges are the free sheet's in HSE06, each moved as spin–orbit coupling moves r²SCAN's. The code is our DFT code, but for the crystal, the spin–orbit shifts and the glass's ε∞, which are VASP's.", "check_against_measurements": {"summary": "This method failed its check, against 20 barriers for holes by photoemission on MoS₂ and WS₂ of one or more layers. A change of insulator was 1.31 eV off (root mean square), where 0.5 was allowed and predicting no change gives 1.28. The values were 1.0 eV off, and the worst, one each of TiO₂ and ZnO, 2.5 eV. Three changes of channel on silica were 0.95 eV off, against 0.57. Six conduction edges by internal photoemission were from 0.4 eV too low to 1.4 eV too high. These figures are from before hydrogen was tethered to the anions in the melt. The channel's gap, which the barrier for electrons subtracts, is unchecked, as are the density, the permittivity and the bonds.", "properties": {}}, "caveats": ["The barriers rest on the dipoles of the film's faces, which the potential and the assumed amount of hydrogen set, and the standard errors leave that out. The potential feels no long-range field, and nothing keeps a film unpolarised. So a stack's barriers are for the film's middle, between faces whose own can differ by 2 eV. An insulator that is grown on a sheet may meet it quite differently, and its screening of the sheet's gap isn't included.", "A stack has a gap if r²SCAN gives it over 0.3 eV at its one k-point. The others are averaged in, and the mean is unsound if they are the majority.", "By our own rule, a cell is partly crystallised if its cations' strongest Bragg peak is over half a perfect crystal's. Glassy ones have 0.15 to 0.4 of it, and some lie between.", "The hybrid's gaps of these glasses can miss those of real films by about 2 eV either way. Silica's is 9.9 eV against a measured 8.9 (Afanas'ev and Stesmans, 2000).", "The quick quench leaves defects in some films, such as molecules of water, or silicon with under four anions."], "this_stack": {"electron_barrier_ev": -0.726, "hole_barrier_ev": 2.859, "r2scan_gap_at_one_k_point_ev": 0.781}, "mean_of_all_stacks": {"electron_barrier_ev": 0.033, "hole_barrier_ev": 2.101, "percent_with_a_gap": 100.0}, "partly_crystallised": false, "strongest_bragg_peak_of_the_cations": 0.204, "closest_pair_across_without_hydrogen": {"atoms": "S–O", "angstrom": 2.78}, "hydrogens_on_no_anion": 0, "oxygens_with_two_or_more_hydrogens": 0, "quench_ps": 15.3, "structure_from_learned_potential": {"lattice_angstrom": [[10.97, 0.0, 0.0], [-5.485, 9.5, 0.0], [0.0, 0.0, 23.31]], "sites_fractional": [["W", 0.1918, 0.6778, 0.0619], ["S", 0.8587, 0.3449, 0.9951], ["S", 0.8562, 0.3424, 0.1281], ["W", 0.3588, 0.0118, 0.0611], ["S", 0.0252, 0.6798, 0.9957], ["S", 0.0252, 0.6777, 0.129], ["W", 0.1921, 0.1785, 0.062], ["S", 0.8619, 0.8454, 0.9965], ["S", 0.8575, 0.8448, 0.1297], ["W", 0.3576, 0.511, 0.0613], ["S", 0.0254, 0.1775, 0.9951], ["S", 0.0247, 0.1783, 0.129], ["W", 0.5248, 0.8445, 0.0606], ["S", 0.1905, 0.5113, 0.9946], ["S", 0.1913, 0.5111, 0.1288], ["W", 0.5255, 0.3451, 0.0605], ["S", 0.1907, 0.0109, 0.9951], ["S", 0.1944, 0.0134, 0.1293], ["W", 0.6924, 0.6782, 0.0616], ["S", 0.3578, 0.3448, 0.9942], ["S", 0.3598, 0.3458, 0.1282], ["W", 0.8587, 0.0111, 0.062], ["S", 0.5255, 0.6773, 0.9943], ["S", 0.5246, 0.6785, 0.1279], ["W", 0.6912, 0.177, 0.0602], ["S", 0.3574, 0.8439, 0.9941], ["S", 0.3593, 0.8457, 0.1281], ["W", 0.8579, 0.5106, 0.0618], ["S", 0.5246, 0.178, 0.9931], ["S", 0.5265, 0.1792, 0.1265], ["W", 0.0263, 0.8461, 0.0634], ["S", 0.6933, 0.5129, 0.9941], ["S", 0.6912, 0.5108, 0.1284], ["W", 0.0246, 0.3443, 0.0618], ["S", 0.6931, 0.0098, 0.9936], ["S", 0.6899, 0.0108, 0.1276], ["Ti", 0.1987, 0.3777, 0.6955], ["O", 0.7147, 0.4321, 0.7516], ["O", 0.7826, 0.8798, 0.7776], ["B", 0.9973, 0.5188, 0.5257], ["O", 0.6694, 0.9589, 0.6905], ["Ti", 0.0817, 0.0073, 0.668], ["O", 0.711, 0.3111, 0.4058], ["O", 0.4838, 0.1572, 0.2467], ["Ti", 0.3901, 0.2011, 0.7058], ["O", 0.8073, 0.2808, 0.6582], ["Ti", 0.6932, 0.3644, 0.6746], ["O", 0.7731, 0.9912, 0.5928], ["O", 0.0541, 0.6175, 0.5729], ["Ti", 0.798, 0.3185, 0.4714], ["Ti", 0.0794, 0.2706, 0.8318], ["O", 0.2467, 0.3901, 0.8628], ["O", 0.4148, 0.4928, 0.3241], ["O", 0.3448, 0.7491, 0.3943], ["O", 0.3393, 0.1279, 0.6208], ["Ti", 0.5499, 0.472, 0.7526], ["O", 0.1826, 0.3178, 0.524], ["Ti", 0.1131, 0.3459, 0.4533], ["O", 0.5117, 0.8038, 0.5435], ["Ti", 0.0716, 0.8775, 0.4327], ["O", 0.2199, 0.8999, 0.2669], ["Ti", 0.8785, 0.9349, 0.5573], ["Ti", 0.5345, 0.6337, 0.5678], ["Ti", 0.8672, 0.7952, 0.3368], ["Ti", 0.9832, 0.4399, 0.6294], ["O", 0.9156, 0.4988, 0.8846], ["Ti", 0.3346, 0.9562, 0.6063], ["Ti", 0.5679, 0.4751, 0.3635], ["O", 0.9483, 0.2765, 0.8778], ["O", 0.2956, 0.7336, 0.734], ["Ti", 0.838, 0.1418, 0.6938], ["O", 0.5155, 0.8089, 0.3159], ["B", 0.718, 0.3261, 0.3476], ["B", 0.0957, 0.85, 0.2949], ["O", 0.9344, 0.7763, 0.5363], ["N", 0.8772, 0.5483, 0.6585], ["O", 0.3882, 0.5459, 0.5106], ["N", 0.8036, 0.2877, 0.3129], ["O", 0.0029, 0.5751, 0.768], ["Ti", 0.9725, 0.7164, 0.6062], ["N", 0.9371, 0.0324, 0.709], ["Ti", 0.0315, 0.6494, 0.8398], ["N", 0.6978, 0.7702, 0.5134], ["O", 0.4007, 0.262, 0.5226], ["O", 0.0085, 0.8293, 0.73], ["Ti", 0.3516, 0.0677, 0.3], ["Ti", 0.8609, 0.1351, 0.3205], ["O", 0.1239, 0.2191, 0.4089], ["B", 0.3057, 0.4289, 0.5418], ["B", 0.2814, 0.6933, 0.6786], ["Ti", 0.2606, 0.3026, 0.3542], ["Ti", 0.8779, 0.6195, 0.739], ["O", 0.3666, 0.4367, 0.5965], ["O", 0.5857, 0.725, 0.6391], ["O", 0.97, 0.4928, 0.2401], ["O", 0.6345, 0.2971, 0.5894], ["O", 0.926, 0.279, 0.4427], ["O", 0.6426, 0.3823, 0.323], ["O", 0.4302, 0.2823, 0.7742], ["O", 0.106, 0.5254, 0.487], ["O", 0.0987, 0.8859, 0.3536], ["B", 0.914, 0.9984, 0.7711], ["Ti", 0.1607, 0.6334, 0.4206], ["O", 0.4066, 0.3249, 0.3951], ["O", 0.5537, 0.1742, 0.7111], ["Ti", 0.3397, 0.8044, 0.8073], ["N", 0.5254, 0.382, 0.6703], ["Ti", 0.0342, 0.4549, 0.305], ["O", 0.2133, 0.218, 0.6877], ["O", 0.7918, 0.0536, 0.2526], ["B", 0.5957, 0.8132, 0.4989], ["Ti", 0.7722, 0.6425, 0.4867], ["Ti", 0.4966, 0.3548, 0.5874], ["O", 0.6914, 0.6621, 0.3321], ["O", 0.1383, 0.7688, 0.4543], ["N", 0.0083, 0.0705, 0.8171], ["O", 0.2617, 0.1687, 0.3077], ["O", 0.789, 0.1685, 0.7638], ["O", 0.1022, 0.3495, 0.7615], ["O", 0.382, 0.4951, 0.7403], ["O", 0.2305, 0.0132, 0.7247], ["O", 0.2194, 0.483, 0.3949], ["O", 0.192, 0.554, 0.6621], ["O", 0.1532, 0.0433, 0.4688], ["O", 0.0284, 0.2963, 0.654], ["Ti", 0.5716, 0.9032, 0.6189], ["Ti", 0.5211, 0.9182, 0.3744], ["O", 0.7232, 0.0438, 0.3809], ["O", 0.0722, 0.0528, 0.5879], ["O", 0.7467, 0.8035, 0.895], ["O", 0.448, 0.0284, 0.3563], ["Ti", 0.7495, 0.8272, 0.6915], ["O", 0.1747, 0.8525, 0.8038], ["O", 0.8859, 0.9715, 0.3496], ["B", 0.6148, 0.1708, 0.5658], ["O", 0.8786, 0.6855, 0.8223], ["O", 0.6636, 0.1705, 0.5127], ["O", 0.8747, 0.5152, 0.4938], ["O", 0.4835, 0.9929, 0.8087], ["N", 0.5381, 0.0446, 0.5982], ["O", 0.1338, 0.8575, 0.6345], ["Ti", 0.3873, 0.5409, 0.8205], ["O", 0.8782, 0.8295, 0.6356], ["O", 0.4499, 0.7273, 0.8252], ["O", 0.0262, 0.5619, 0.3651], ["O", 0.6469, 0.5312, 0.435], ["Ti", 0.3616, 0.6283, 0.3347], ["O", 0.8992, 0.0296, 0.4863], ["O", 0.3614, 0.7976, 0.638], ["O", 0.6325, 0.5335, 0.5587], ["O", 0.2862, 0.9632, 0.536], ["B", 0.1394, 0.8962, 0.7564], ["O", 0.6738, 0.2589, 0.8518], ["O", 0.2065, 0.6829, 0.8602], ["Ti", 0.7303, 0.7258, 0.833], ["O", 0.9643, 0.7779, 0.2731], ["O", 0.5945, 0.8546, 0.4445], ["N", 0.8697, 0.7886, 0.4233], ["Ti", 0.2365, 0.1047, 0.5369], ["N", 0.5536, 0.5438, 0.8273], ["O", 0.7114, 0.6571, 0.7251], ["O", 0.9339, 0.38, 0.5551], ["Ti", 0.6191, 0.1603, 0.7861], ["O", 0.2256, 0.581, 0.2852], ["Ti", 0.7982, 0.9327, 0.4271], ["O", 0.0427, 0.2839, 0.3087], ["H", 0.5495, 0.2566, 0.2518], ["H", 0.0229, 0.5796, 0.2189], ["H", 0.6992, 0.9705, 0.2513], ["H", 0.7804, 0.2917, 0.2708], ["H", 0.8491, 0.2275, 0.8681], ["H", 0.7442, 0.3577, 0.8591], ["H", 0.9484, 0.4322, 0.8924], ["H", 0.973, 0.0154, 0.8546]]}, "structure_after_r2scan": {"lattice_angstrom": [[10.97, 0.0, 0.0], [-5.485, 9.5, 0.0], [0.0, 0.0, 23.31]], "sites_fractional": [["W", 0.2271, 0.6688, 0.0612], ["S", 0.8934, 0.3361, 0.9946], ["S", 0.891, 0.3327, 0.128], ["W", 0.3931, 0.0022, 0.0606], ["S", 0.0602, 0.6709, 0.9949], ["S", 0.0607, 0.6695, 0.1284], ["W", 0.2267, 0.169, 0.0611], ["S", 0.8959, 0.8353, 0.9945], ["S", 0.8923, 0.8359, 0.129], ["W", 0.3923, 0.5016, 0.0612], ["S", 0.0602, 0.169, 0.9935], ["S", 0.0592, 0.1683, 0.1283], ["W", 0.5591, 0.8344, 0.0599], ["S", 0.2261, 0.5022, 0.9936], ["S", 0.2258, 0.5017, 0.1287], ["W", 0.5599, 0.3358, 0.0604], ["S", 0.2257, 0.002, 0.9938], ["S", 0.2286, 0.0043, 0.1289], ["W", 0.7265, 0.669, 0.0611], ["S", 0.3926, 0.3357, 0.9934], ["S", 0.3936, 0.3354, 0.1283], ["W", 0.8931, 0.0015, 0.0606], ["S", 0.5583, 0.6663, 0.9936], ["S", 0.5593, 0.6693, 0.1282], ["W", 0.726, 0.1676, 0.0598], ["S", 0.3921, 0.835, 0.9931], ["S", 0.3942, 0.836, 0.128], ["W", 0.8926, 0.502, 0.0614], ["S", 0.5589, 0.1685, 0.9927], ["S", 0.5614, 0.169, 0.1267], ["W", 0.0608, 0.8372, 0.0623], ["S", 0.727, 0.5031, 0.9935], ["S", 0.7257, 0.5018, 0.1285], ["W", 0.0597, 0.3352, 0.0611], ["S", 0.7267, 0.0011, 0.9925], ["S", 0.7249, 0.0005, 0.1267], ["Ti", 0.1882, 0.3704, 0.6872], ["O", 0.7095, 0.4291, 0.7511], ["O", 0.7782, 0.8742, 0.7793], ["B", 0.9857, 0.5217, 0.5247], ["O", 0.6698, 0.9624, 0.6922], ["Ti", 0.0726, 0.0079, 0.6684], ["O", 0.6975, 0.3152, 0.4072], ["O", 0.4805, 0.1627, 0.2469], ["Ti", 0.3909, 0.1948, 0.7044], ["O", 0.8252, 0.2904, 0.6656], ["Ti", 0.6949, 0.3627, 0.6744], ["O", 0.763, 0.9873, 0.5903], ["O", 0.0472, 0.6207, 0.5718], ["Ti", 0.7888, 0.3208, 0.4712], ["Ti", 0.0537, 0.2678, 0.8222], ["O", 0.2214, 0.3983, 0.848], ["O", 0.4047, 0.4955, 0.3232], ["O", 0.3357, 0.7484, 0.395], ["O", 0.3362, 0.1235, 0.622], ["Ti", 0.5456, 0.4724, 0.7515], ["O", 0.1799, 0.3203, 0.5217], ["Ti", 0.1021, 0.343, 0.4519], ["O", 0.5065, 0.8041, 0.5444], ["Ti", 0.0658, 0.8823, 0.432], ["O", 0.2121, 0.9038, 0.2674], ["Ti", 0.872, 0.934, 0.5555], ["Ti", 0.5286, 0.6365, 0.5692], ["Ti", 0.858, 0.7998, 0.3374], ["Ti", 0.9888, 0.4475, 0.626], ["O", 0.9115, 0.5006, 0.8865], ["Ti", 0.3294, 0.9525, 0.6054], ["Ti", 0.5572, 0.4814, 0.3642], ["O", 0.9264, 0.2683, 0.871], ["O", 0.2853, 0.7581, 0.7343], ["Ti", 0.8291, 0.1505, 0.711], ["O", 0.5042, 0.8131, 0.3161], ["B", 0.7042, 0.3295, 0.3489], ["B", 0.089, 0.8538, 0.2956], ["O", 0.9265, 0.7799, 0.5377], ["N", 0.87, 0.5506, 0.6587], ["O", 0.3843, 0.5504, 0.5121], ["N", 0.7871, 0.2889, 0.3144], ["O", 0.9986, 0.576, 0.7715], ["Ti", 0.9656, 0.7187, 0.6074], ["N", 0.9281, 0.0288, 0.711], ["Ti", 0.0267, 0.6538, 0.8433], ["N", 0.6918, 0.7716, 0.513], ["O", 0.3977, 0.2649, 0.5249], ["O", 0.9983, 0.8256, 0.73], ["Ti", 0.3457, 0.0737, 0.2989], ["Ti", 0.8479, 0.1396, 0.3218], ["O", 0.1102, 0.216, 0.4067], ["B", 0.3003, 0.4308, 0.5417], ["B", 0.2727, 0.7054, 0.6808], ["Ti", 0.253, 0.3078, 0.3542], ["Ti", 0.8736, 0.6173, 0.741], ["O", 0.3601, 0.4371, 0.5972], ["O", 0.579, 0.727, 0.6404], ["O", 0.9509, 0.4985, 0.2407], ["O", 0.6345, 0.2989, 0.5914], ["O", 0.9139, 0.2783, 0.4414], ["O", 0.6308, 0.3886, 0.3246], ["O", 0.4468, 0.2697, 0.777], ["O", 0.0934, 0.5246, 0.4866], ["O", 0.0937, 0.8965, 0.3536], ["B", 0.9099, 0.9928, 0.7729], ["Ti", 0.1509, 0.633, 0.4207], ["O", 0.3956, 0.3318, 0.3975], ["O", 0.5486, 0.1715, 0.7062], ["Ti", 0.3331, 0.8191, 0.8089], ["N", 0.5181, 0.3796, 0.6712], ["Ti", 0.0179, 0.4585, 0.3035], ["O", 0.2068, 0.2162, 0.6853], ["O", 0.7796, 0.0612, 0.2541], ["B", 0.5877, 0.8124, 0.4989], ["Ti", 0.7666, 0.6448, 0.486], ["Ti", 0.496, 0.3591, 0.5883], ["O", 0.68, 0.6696, 0.3353], ["O", 0.1287, 0.77, 0.4537], ["N", 0.0025, 0.0698, 0.8178], ["O", 0.2579, 0.1759, 0.3076], ["O", 0.7487, 0.1665, 0.7716], ["O", 0.0391, 0.3016, 0.745], ["O", 0.3686, 0.4851, 0.7387], ["O", 0.2166, 0.0163, 0.7264], ["O", 0.2131, 0.483, 0.3969], ["O", 0.1792, 0.5654, 0.6683], ["O", 0.1464, 0.0465, 0.4699], ["O", 0.0601, 0.3232, 0.6324], ["Ti", 0.5748, 0.9089, 0.62], ["Ti", 0.5101, 0.921, 0.3753], ["O", 0.7113, 0.0465, 0.3828], ["O", 0.068, 0.0519, 0.5881], ["O", 0.7407, 0.8059, 0.8959], ["O", 0.4365, 0.0299, 0.3565], ["Ti", 0.7467, 0.8299, 0.6938], ["O", 0.1596, 0.8573, 0.8069], ["O", 0.8726, 0.9738, 0.3494], ["B", 0.6094, 0.1716, 0.5658], ["O", 0.8687, 0.6816, 0.8233], ["O", 0.6525, 0.1722, 0.5116], ["O", 0.8662, 0.5212, 0.4924], ["O", 0.4585, 0.013, 0.8142], ["N", 0.5334, 0.0456, 0.5981], ["O", 0.1282, 0.8584, 0.6351], ["Ti", 0.3794, 0.5493, 0.8149], ["O", 0.8722, 0.8326, 0.6365], ["O", 0.4439, 0.7378, 0.8173], ["O", 0.0143, 0.5602, 0.3664], ["O", 0.6365, 0.5359, 0.4363], ["Ti", 0.3522, 0.6321, 0.3338], ["O", 0.8928, 0.032, 0.4856], ["O", 0.3569, 0.7992, 0.638], ["O", 0.629, 0.5374, 0.5603], ["O", 0.2802, 0.9637, 0.5351], ["B", 0.127, 0.8979, 0.7581], ["O", 0.6612, 0.2792, 0.8583], ["O", 0.2049, 0.6943, 0.8619], ["Ti", 0.7223, 0.7236, 0.8354], ["O", 0.9557, 0.7746, 0.2758], ["O", 0.5838, 0.8525, 0.4443], ["N", 0.8641, 0.7916, 0.4235], ["Ti", 0.2319, 0.105, 0.5375], ["N", 0.5407, 0.5427, 0.8255], ["O", 0.7016, 0.6508, 0.7256], ["O", 0.9178, 0.3826, 0.5536], ["Ti", 0.5816, 0.1876, 0.7934], ["O", 0.2124, 0.5844, 0.2867], ["Ti", 0.7872, 0.9347, 0.4273], ["O", 0.0282, 0.2906, 0.3097], ["H", 0.5305, 0.264, 0.2421], ["H", 0.9835, 0.5925, 0.2254], ["H", 0.69, 0.9768, 0.2472], ["H", 0.7608, 0.2883, 0.2723], ["H", 0.8251, 0.2209, 0.8648], ["H", 0.7388, 0.3732, 0.8693], ["H", 0.9395, 0.4302, 0.8942], ["H", 0.974, 0.0214, 0.857]]}, "definitions": "The barrier for holes is the channel's valence edge less the insulator's, and that for electrons is the insulator's conduction edge less the channel's. By our own rule, the glass's valence edge passes over one filled level for every 20 anions, which in oxides usually puts it 0.2 to 0.7 eV under the highest, and with nitrogen can put it further. Its conduction edge passes over up to as many empty levels that are spread over fewer than ten atoms.", "run_times": ["r²SCAN and HSE06 on the channel in our DFT code, 2 runs (3 to 12 atoms): 22 to 28 s each on 16 vCPUs (AMD EPYC, Intel Xeon).", "melt, quench and vibrations of the glass with PET-MAD, 6 runs (112 atoms): 1,031 to 2,638 s each on 4 vCPUs (AMD EPYC, Intel Xeon).", "r²SCAN relaxation of the glass in our DFT code, 6 runs (112 atoms): 287 to 1,018 s each on 16 vCPUs (AMD EPYC, Intel Xeon).", "levels of the glass in our DFT code, once with HSE06 and twice with dielectric-dependent PBE0, 6 runs (112 atoms): 287 to 1,979 s each on 16 vCPUs (AMD EPYC, Intel Xeon).", "melt and quench of the film with PET-MAD, 16 runs (138 atoms): 1,077 to 2,976 s each on 4 vCPUs (AMD EPYC, Intel Xeon).", "relaxation of the sheet on the film with PET-MAD and D3, 16 runs (174 atoms): 330 to 951 s each on 4 vCPUs (AMD EPYC, Intel Xeon).", "r²SCAN+rVV10 relaxation of the stack in our DFT code, 16 runs (174 atoms): 72 to 234 s each on 16 vCPUs (AMD EPYC, Intel Xeon)."]}